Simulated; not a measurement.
{"material": "amorphous SiO₂/largely crystalline HfO₂ with an oxide layer of 75% Sn and 25% Ce", "family": "dipole layers between amorphous silica and largely crystalline hafnia", "design": {"dopant": "Sn", "codopant": "Ce", "share": 25}, "added_cations_1e14_per_cm2": {"Ce": 1.81, "Sn": 5.44}, "method": "Learned potentials made this structure. NEP89 quenched the two films, and PET-MAD relaxed them, and then, with every mass set to 25 u, melted the middle of the stack at 5000 K, held it at 3200 K for 4.5 ps, cooled it to 1400 K in 9 ps and then to 100 K, and relaxed it. r²SCAN at 500 eV (PAW, Γ point, dipole correction) then relaxed it for up to 12 steps, towards 0.12 eV/Å. Atoms tagged 0 stayed where the potentials put them, and those tagged 2 moved as one body. The undoped stacks' and crystalline oxides' values were calculated beforehand in the DFT code, with the same PAW files. A threshold shift is the vacuum step of a blank, which is the same stack with a layer of HfO₂, less this stack's.", "check_against_measurements": "This method missed its check: for six elements, differences between mean shifts were 0.32 V off, where 0.25 was allowed and predicting no change gives 0.44. That supports a large change's direction, and not its size. The other quantities are unchecked. No measured shift was compared for Ce. No measured shift was compared for Sn.", "limits": "There is no silicon channel, gate metal or fixed charge, and the layer was put at the interface by hand. The potentials have no explicit long-range electrostatics. PET-MAD's energies favour large dipoles more than r²SCAN's do, so it probably exaggerates differences between layers. The slab's free faces can set its gap. The melt's height is fixed by an assumed volume for each oxide, which the added thickness mostly repeats.", "note": "This is one small glass. Its step scatters from glass to glass by 0.6 to 1.2 V, depending on the layer, so only the mean of many is a prediction. A state's shares are as the DFT code divides it among the atoms, and another division would give other shares.", "zero_of_the_shifts": "The blank only adds HfO₂ to HfO₂, which should shift nothing, yet its vacuum step lies 0.26 ± 0.05 V from that of the stack with no layer, for an unknown cause. So the zero of these shifts is unsure by about that much, and those from the blank were mostly more negative than the measured ones. This layer's mean shift is negative from the blank and positive from the stack with no layer, so the calculation doesn't show which way it moves a threshold.", "threshold_shift_of_all_cells_V": {"mean": -0.17, "standard_error": 0.061, "cells": 120, "mean_from_the_stack_with_no_layer": 0.108}, "r2SCAN": {"vacuum_step_hafnia_less_silica_eV": -0.717, "slab_gap_eV": 0.979, "highest_filled_state_shares": {"O": 0.94, "Si": 0.0, "Hf": 0.03, "Sn": 0.01, "Ce": 0.02}, "lowest_empty_state_shares": {"O": 0.03, "Si": 0.0, "Hf": 0.0, "Sn": 0.0, "Ce": 0.97}, "threshold_shift_V": -0.985, "largest_force_left_eV_per_angstrom": 0.111, "dopants": {"Ce": {"effective_coordination_number": 3.75, "oxygen_bond_angstrom": 2.146, "share_of_its_oxygens_on_Si": 0.89, "share_of_its_oxygens_on_Hf": 0.11}, "Sn": {"effective_coordination_number": 4.54, "oxygen_bond_angstrom": 2.002, "share_of_its_oxygens_on_Si": 0.29, "share_of_its_oxygens_on_Hf": 0.67}}, "Si_O_Si_bridges": 40, "oxygens_on_one_Si": 16, "O_O_bonds": 0}, "structure_from_the_learned_potentials": {"cell_angstrom": [10.5, 10.5, 29.0], "elements": "O O O O O Si Si Si Si O Si Si O O O O O O O O Si Si O O Si Si O O O O Si O O Si Si O O Si O O Si Si Si Si O Si O O O O O O Si Si O O O Si O O O O O Si O O O O O Si O O Hf O Hf Hf Hf Hf O O O O O O O O O O O Hf O O O O O O O O O O O O O O Hf Hf Hf O O O O O Hf Hf Hf O O O O O Hf Hf Hf Hf Hf Hf O Hf O Hf Hf O O O O O Hf Hf O O Hf O O O Sn O O Sn Sn O Ce O O O Ce O Sn O O O O O Sn O O Sn O O", "tags": "011010011110010011100101011000111100001111111011100001110000000000111001221111211121211221222121121212211212212121211212122122221122111121222112111111111111111111111111", "positions_angstrom": [[1.5, 6.109, 8.388], [0.591, 10.308, 10.354], [2.28, 8.67, 11.412], [9.453, 1.032, 5.061], [10.351, 7.281, 16.67], [4.208, 8.184, 6.066], [9.647, 2.476, 5.856], [4.585, 9.093, 14.679], [3.308, 9.85, 11.92], [4.535, 10.001, 10.899], [7.872, 4.805, 9.263], [3.072, 6.487, 8.254], [7.533, 4.379, 7.757], [2.508, 0.764, 11.896], [8.498, 3.562, 5.442], [2.8, 2.696, 7.38], [2.144, 1.778, 9.588], [0.506, 2.357, 11.5], [4.355, 4.27, 10.6], [9.347, 2.106, 7.419], [7.524, 4.675, 6.17], [10.136, 5.427, 12.852], [7.769, 8.031, 7.499], [8.028, 3.413, 10.075], [6.704, 9.218, 7.529], [10.485, 6.659, 8.72], [5.247, 2.752, 13.839], [3.265, 4.152, 5.295], [8.193, 6.123, 5.786], [9.105, 8.671, 5.259], [1.327, 1.136, 10.863], [7.54, 2.009, 18.004], [0.209, 7.806, 9.823], [10.241, 8.15, 13.737], [9.963, 10.041, 5.572], [0.976, 9.902, 5.053], [5.645, 8.907, 6.344], [2.952, 1.328, 8.244], [8.225, 1.668, 11.987], [6.414, 1.224, 10.159], [4.095, 3.783, 14.408], [5.094, 5.728, 10.492], [0.724, 8.81, 10.956], [7.898, 1.827, 10.435], [9.302, 5.642, 9.21], [2.338, 2.895, 5.823], [10.244, 8.714, 12.23], [3.859, 6.569, 9.709], [6.567, 5.644, 9.756], [3.351, 7.867, 7.419], [0.69, 3.065, 5.691], [9.98, 10.101, 7.194], [4.397, 5.188, 5.934], [5.382, 0.085, 9.672], [5.997, 9.247, 8.986], [3.106, 4.181, 13.185], [5.934, 4.643, 5.73], [2.359, 10.478, 5.668], [3.961, 5.355, 7.502], [3.424, 9.337, 5.246], [2.252, 0.192, 7.3], [2.692, 1.472, 5.073], [4.458, 0.77, 8.508], [8.807, 7.499, 6.392], [10.143, 7.243, 7.256], [4.354, 6.725, 5.319], [0.644, 5.317, 11.564], [8.602, 5.91, 12.577], [8.922, 0.886, 9.56], [9.003, 0.622, 7.976], [7.481, 0.161, 7.546], [3.761, 9.655, 13.409], [4.009, 5.002, 23.519], [5.159, 3.252, 23.943], [8.999, 8.832, 20.03], [5.517, 3.027, 18.697], [1.867, 7.355, 15.888], [2.351, 8.555, 19.644], [10.409, 3.261, 23.947], [1.823, 10.404, 20.261], [4.212, 9.035, 19.541], [6.787, 3.185, 20.332], [2.717, 3.259, 23.894], [5.392, 2.508, 16.631], [5.48, 5.003, 22.13], [7.238, 6.749, 15.9], [9.251, 10.053, 16.638], [5.478, 8.504, 22.127], [10.406, 10.26, 23.942], [3.749, 1.17, 16.698], [7.964, 10.259, 23.893], [8.006, 8.508, 21.936], [5.48, 1.506, 22.124], [5.416, 6.354, 11.953], [2.714, 10.256, 23.89], [6.959, 10.02, 20.198], [3.12, 2.873, 15.443], [2.758, 1.511, 21.935], [9.574, 0.194, 20.003], [2.756, 8.51, 21.93], [8.371, 1.529, 14.693], [5.156, 10.255, 23.94], [5.154, 6.753, 23.942], [4.46, 1.147, 18.616], [8.093, 5.171, 19.812], [1.344, 10.261, 22.417], [2.784, 1.632, 19.807], [8.007, 5.007, 21.938], [10.405, 6.757, 23.943], [6.671, 6.758, 20.284], [7.962, 6.761, 23.893], [5.334, 7.343, 17.708], [6.598, 3.255, 22.418], [8.284, 1.631, 19.841], [1.348, 3.261, 22.419], [4.128, 3.181, 20.188], [9.425, 6.666, 20.149], [8.009, 1.51, 21.936], [9.189, 5.376, 17.978], [7.966, 3.258, 23.894], [2.836, 4.747, 19.756], [4.007, 8.504, 23.516], [9.257, 8.508, 23.521], [0.268, 6.574, 18.558], [6.594, 6.755, 22.418], [9.26, 5.007, 23.522], [2.713, 6.76, 23.886], [4.012, 1.505, 23.518], [1.833, 6.62, 20.254], [8.76, 3.536, 17.291], [6.595, 10.256, 22.417], [0.228, 8.51, 22.131], [10.119, 4.03, 13.66], [9.205, 3.368, 19.488], [0.274, 8.543, 19.152], [8.739, 8.24, 14.324], [9.261, 1.51, 23.522], [5.709, 5.679, 16.867], [0.23, 1.514, 22.131], [2.758, 5.005, 21.933], [1.343, 6.759, 22.414], [2.192, 7.546, 17.826], [6.837, 4.643, 18.22], [0.228, 5.009, 22.129], [6.01, 8.405, 19.226], [3.658, 7.945, 15.324], [10.455, 2.757, 16.515], [8.583, 8.178, 16.391], [9.652, 2.177, 13.218], [0.552, 1.084, 14.006], [6.816, 6.628, 13.6], [0.323, 6.623, 13.784], [0.798, 8.89, 14.735], [4.275, 4.688, 18.171], [2.358, 4.093, 11.279], [1.603, 3.234, 20.338], [6.687, 2.372, 15.121], [5.952, 8.452, 14.085], [7.918, 8.39, 18.326], [7.572, 4.037, 15.749], [1.997, 5.425, 15.696], [4.903, 5.067, 15.057], [1.678, 3.757, 16.656], [1.412, 4.896, 18.32], [4.885, 10.359, 15.659], [0.317, 0.238, 15.73], [2.412, 2.374, 17.918], [2.072, 0.07, 16.556]]}, "structure_after_r2SCAN": {"cell_angstrom": [10.5, 10.5, 29.0], "elements": "O O O O O Si Si Si Si O Si Si O O O O O O O O Si Si O O Si Si O O O O Si O O Si Si O O Si O O Si Si Si Si O Si O O O O O O Si Si O O O Si O O O O O Si O O O O O Si O O Hf O Hf Hf Hf Hf O O O O O O O O O O O Hf O O O O O O O O O O O O O O Hf Hf Hf O O O O O Hf Hf Hf O O O O O Hf Hf Hf Hf Hf Hf O Hf O Hf Hf O O O O O Hf Hf O O Hf O O O Sn O O Sn Sn O Ce O O O Ce O Sn O O O O O Sn O O Sn O O", "tags": "011010011110010011100101011000111100001111111011100001110000000000111001221111211121211221222121121212211212212121211212122122221122111121222112111111111111111111111111", "positions_angstrom": [[1.5, 6.109, 8.388], [0.527, 10.178, 10.471], [2.31, 8.551, 11.389], [9.453, 1.032, 5.061], [10.443, 6.867, 16.806], [4.208, 8.184, 6.066], [9.647, 2.476, 5.856], [4.593, 8.844, 14.684], [3.342, 9.718, 11.919], [4.548, 9.958, 10.892], [7.866, 4.767, 9.274], [3.072, 6.487, 8.254], [7.533, 4.379, 7.757], [2.524, 0.628, 11.923], [8.498, 3.562, 5.442], [2.8, 2.696, 7.38], [2.116, 1.658, 9.611], [0.515, 2.192, 11.581], [4.261, 4.262, 10.604], [9.347, 2.106, 7.419], [7.524, 4.675, 6.17], [10.127, 5.152, 12.933], [7.769, 8.031, 7.499], [8.035, 3.373, 10.079], [6.704, 9.218, 7.529], [10.475, 6.623, 8.714], [5.281, 2.473, 13.936], [3.265, 4.152, 5.295], [8.193, 6.123, 5.786], [9.105, 8.671, 5.259], [1.326, 0.989, 10.902], [7.598, 1.456, 18.148], [0.181, 7.714, 9.871], [10.3, 7.87, 13.835], [9.963, 10.041, 5.572], [0.976, 9.902, 5.053], [5.645, 8.907, 6.344], [2.952, 1.328, 8.244], [8.204, 1.611, 12.004], [6.418, 1.196, 10.154], [4.12, 3.462, 14.552], [5.07, 5.7, 10.506], [0.728, 8.669, 11.028], [7.902, 1.792, 10.448], [9.299, 5.599, 9.202], [2.338, 2.895, 5.823], [10.32, 8.468, 12.339], [3.906, 6.583, 9.685], [6.547, 5.578, 9.779], [3.351, 7.867, 7.419], [0.69, 3.065, 5.691], [9.98, 10.101, 7.194], [4.397, 5.188, 5.934], [5.379, 0.066, 9.668], [5.994, 9.234, 8.978], [3.158, 3.929, 13.326], [5.934, 4.643, 5.73], [2.359, 10.478, 5.668], [3.961, 5.355, 7.502], [3.424, 9.337, 5.246], [2.252, 0.192, 7.3], [2.692, 1.472, 5.073], [4.458, 0.77, 8.508], [8.807, 7.499, 6.392], [10.143, 7.243, 7.256], [4.354, 6.725, 5.319], [0.659, 5.043, 11.655], [8.616, 5.648, 12.602], [8.937, 0.87, 9.564], [9.003, 0.622, 7.976], [7.481, 0.161, 7.546], [3.839, 9.439, 13.381], [4.232, 4.444, 23.688], [5.382, 2.693, 24.112], [9.197, 8.284, 20.199], [5.663, 2.513, 18.884], [1.927, 6.971, 15.994], [2.547, 8.004, 19.801], [10.632, 2.702, 24.116], [2.041, 9.852, 20.419], [4.42, 8.413, 19.662], [6.964, 2.616, 20.506], [2.94, 2.7, 24.063], [5.43, 2.167, 16.781], [5.702, 4.444, 22.298], [7.378, 6.328, 15.922], [9.292, 9.672, 16.698], [5.701, 7.946, 22.296], [10.628, 9.701, 24.111], [3.811, 0.793, 16.819], [8.187, 9.7, 24.062], [8.229, 7.949, 22.104], [5.703, 0.947, 22.294], [5.408, 6.236, 11.996], [2.937, 9.697, 24.059], [7.139, 9.47, 20.352], [3.157, 2.508, 15.541], [2.981, 0.952, 22.104], [9.738, -0.345, 20.163], [2.979, 7.951, 22.099], [8.362, 1.219, 14.74], [5.379, 9.696, 24.109], [5.377, 6.194, 24.111], [4.547, 0.629, 18.716], [8.315, 4.603, 19.982], [1.567, 9.702, 22.586], [2.927, 1.114, 19.969], [8.23, 4.448, 22.107], [10.628, 6.198, 24.112], [6.897, 6.203, 20.44], [8.185, 6.202, 24.062], [5.624, 6.804, 17.802], [6.821, 2.696, 22.587], [8.392, 1.034, 19.983], [1.571, 2.702, 22.588], [4.291, 2.623, 20.369], [9.626, 6.107, 20.276], [8.232, 0.952, 22.106], [9.397, 4.8, 18.091], [8.189, 2.7, 24.063], [3.012, 4.214, 19.918], [4.23, 7.945, 23.685], [9.48, 7.949, 23.69], [0.424, 6.074, 18.659], [6.817, 6.196, 22.587], [9.483, 4.448, 23.691], [2.936, 6.201, 24.055], [4.235, 0.946, 23.687], [2.042, 6.079, 20.399], [8.826, 2.99, 17.447], [6.818, 9.697, 22.586], [0.452, 7.951, 22.3], [10.085, 3.764, 13.759], [9.344, 2.756, 19.566], [0.466, 8.013, 19.339], [8.792, 7.921, 14.414], [9.484, 0.951, 23.691], [5.954, 5.11, 16.99], [0.453, 0.955, 22.3], [2.981, 4.446, 22.102], [1.566, 6.2, 22.583], [2.326, 7.094, 17.911], [7.046, 4.094, 18.42], [0.451, 4.45, 22.298], [6.23, 7.828, 19.368], [3.64, 7.723, 15.328], [10.546, 2.223, 16.591], [8.696, 7.77, 16.494], [9.64, 1.912, 13.284], [0.47, 0.695, 13.997], [6.851, 6.389, 13.67], [0.345, 6.327, 13.849], [0.837, 8.564, 14.874], [4.504, 4.234, 18.414], [2.374, 3.851, 11.438], [1.764, 2.701, 20.505], [6.669, 1.993, 15.236], [5.984, 8.185, 14.163], [8.131, 7.886, 18.464], [7.565, 3.628, 15.961], [1.96, 5.019, 15.829], [4.911, 4.714, 15.255], [1.736, 3.327, 16.804], [1.593, 4.419, 18.479], [4.948, 10.112, 15.644], [0.332, -0.04, 15.802], [2.573, 2.006, 18.081], [2.102, -0.194, 16.594]]}, "run_times": ["melt and quench of 2 cells with the learned potential PET-MAD, 64 runs (168 atoms): 2,030 to 7,468 s each on 4 vCPUs (AMD EPYC, Intel Xeon).", "r²SCAN relaxation, 128 runs (168 atoms): 374 to 7,427 s each on 16 vCPUs (AMD EPYC, Intel Xeon).", "HSE06 single point, 3 runs (168 atoms): 549 to 1,929 s each on 16 vCPUs (AMD EPYC, Intel Xeon)."]}